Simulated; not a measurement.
{"formula": "Ni3Al", "space_group": "Pm-3m", "property": "the elastic constants, and the bulk, shear and Young's moduli, in HSE06", "method": {"name": "small strains in HSE06, starting from the crystal as relaxed in HSE06", "program": "dft", "run_in": "HSE06", "in_general": "The crystal is relaxed in HSE06, with D3 dispersion if its ground state is in HSE06+D3 or has layers, chains or molecules, and strained slightly along each independent direction, in its magnetic order. Each cell's atoms are relaxed on a coarse k-mesh, and r²SCAN's change of stress on a fine one corrects for that, except in magnetic, correlated or nearly gapless insulators. The moduli are Hill's means at 0 K. The DFT code relaxes the crystal and each strained cell's atoms, and gives the stresses. Our own scripts combine them and fit the constants."}, "caution": "Some of these results are doubtful; see the notes after them.", "values": {"bulk_modulus_in_HSE06_in_GPa": 182, "shear_modulus_in_HSE06_in_GPa": 89, "Young's_modulus_in_HSE06_in_GPa": 229}, "structure": {"cell": {"a": 3.542}, "sites": [["Ni", "3c", 0, 0.5, 0.5], ["Al", "1a", 0, 0, 0]], "relaxed_in": "HSE06", "starting_structure": "a calculated one from the Materials Project"}, "notes_on_the_results": {"notes": ["The DFT code strained the relaxed crystal in HSE06. Its largest moment is 0.57 μB. Its stresses are corrected for a coarse k-mesh by runs of r²SCAN. r²SCAN has next to no gap there, so a second coarse mesh checks that correction. HSE06 is poor for d metals. In a magnetic alloy or element, HSE06 has several states of the d orbitals, and one of lower symmetry may lie below this one. In our tests in HSE06 one did in four of eight such metals, by 0.04 to 0.21 eV per atom.", "Elastic constants in GPa (atoms relaxed under strains of about 2%): C₁₁ = 242, C₁₂ = 152, C₄₄ = 140.", "A polycrystal, by Hill's mean: bulk modulus 182 GPa, shear modulus 88.5 GPa, Young's modulus 229 GPa, Poisson's ratio 0.29.", "With 686 k-points on the coarse mesh in place of 500, the bulk and shear moduli are 180 and 87.4 GPa, and single strains' stiffnesses move by up to 3%.", "Held at HSE06's lattice and not its own, and with its atoms relaxed, r²SCAN gives a bulk modulus of 190 GPa and a shear modulus of 97.8 GPa."], "on_the_method": {"caveats": ["The DFT code strained the relaxed crystal in HSE06. Its largest moment is 0.57 μB. Its stresses are corrected for a coarse k-mesh by runs of r²SCAN.", "With 686 k-points on the coarse mesh in place of 500, the bulk and shear moduli are 180 and 87.4 GPa, and single strains' stiffnesses move by up to 3%.", "r²SCAN has next to no gap there, so a second coarse mesh checks that correction. HSE06 is poor for d metals. In a magnetic alloy or element, HSE06 has several states of the d orbitals, and one of lower symmetry may lie below this one. In our tests in HSE06 one did in four of eight such metals, by 0.04 to 0.21 eV per atom."]}}, "run_times": {"this_calculation": ["r²SCAN relaxation in a fixed cell for the elastic constants, 6 runs (4 atoms, 21×21×21 k-mesh, spin-polarised, 1 step): 16 to 79 s each on 16 vCPUs, summing to 5.0 min.", "HSE06 relaxation in a fixed cell for the elastic constants, 3 runs (4 atoms, 500 k-points, spin-polarised, 1 step): 49 s to 2.5 min each on 16 vCPUs (AMD EPYC), summing to 5.8 min.", "r²SCAN single point for the elastic constants, 12 runs (4 atoms, spin-polarised): from 8 s (500 k-points) to 1.9 min (21×21×21 k-mesh) on 4 vCPUs (Intel Xeon), summing to 9.0 min.", "r²SCAN single point for the elastic constants, 4 runs (4 atoms, 21×21×21 k-mesh, spin-polarised): 40 to 53 s each on 16 vCPUs, summing to 3.0 min.", "HSE06 single point for the elastic constants, 2 runs (4 atoms, 686 k-points, spin-polarised): 3.4 to 3.6 min each on 16 vCPUs (AMD EPYC).", "Together these used 6.1 vCPU-hours."]}}